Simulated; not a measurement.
{"material": "amorphous SiO₂/largely crystalline HfO₂ with an oxide layer of 50% Tm and 50% Zr", "family": "dipole layers between amorphous silica and largely crystalline hafnia", "design": {"dopant": "Tm", "codopant": "Zr", "share": 50}, "added_cations_1e14_per_cm2": {"Tm": 3.63, "Zr": 3.63}, "method": "Learned potentials made this structure. NEP89 quenched the two films, and PET-MAD relaxed them, and then, with every mass set to 25 u, melted the middle of the stack at 5000 K, held it at 3200 K for 4.5 ps, cooled it to 1400 K in 9 ps and then to 100 K, and relaxed it. r²SCAN in our DFT code at 500 eV (PAW, Γ point, dipole correction) then relaxed it for up to 12 steps, towards 0.12 eV/Å. Atoms tagged 0 stayed where the potentials put them, and those tagged 2 moved as one body. The undoped stacks' and crystalline oxides' values were calculated beforehand in our DFT code, with the same PAW files. A threshold shift is the vacuum step of a blank, which is the same stack with a layer of HfO₂, less this stack's. The learned potential is poor for open 4f shells, so it melted Lu in place of Tm, and only the DFT relaxation tells the two apart. There Tm is trivalent, with its 4f electrons held in the core, so their levels are left out of the gap.", "check_against_measurements": "This method missed its check: for six elements, differences between mean shifts were 0.32 V off, where 0.25 was allowed and predicting no change gives 0.44. That supports a large change's direction, and not its size. The other quantities are unchecked. No measured shift was compared for Tm. No measured shift was compared for Zr.", "limits": "There is no silicon channel, gate metal or fixed charge, and the layer was put at the interface by hand. The potentials have no explicit long-range electrostatics. PET-MAD's energies favour large dipoles more than r²SCAN's do, so it probably exaggerates differences between layers. The slab's free faces can set its gap. The melt's height is fixed by an assumed volume for each oxide, which the added thickness mostly repeats.", "note": "This is one small glass. Its step scatters from glass to glass by 0.6 to 1.2 V, depending on the layer, so only the mean of many is a prediction. A state's shares are as our DFT code divides it among the atoms, and another division would give other shares.", "caution": "Some of these results are doubtful; see the notes after them.", "zero_of_the_shifts": "The blank only adds HfO₂ to HfO₂, which should shift nothing, yet its vacuum step lies 0.26 ± 0.05 V from that of the stack with no layer, for an unknown cause. So the zero of these shifts is unsure by about that much, and those from the blank were mostly more negative than the measured ones. This layer's mean shift is negative from the blank and positive from the stack with no layer, so the calculation doesn't show which way it moves a threshold.", "threshold_shift_of_all_cells_V": {"mean": -0.135, "standard_error": 0.071, "cells": 128, "mean_from_the_stack_with_no_layer": 0.13}, "r2SCAN": {"vacuum_step_hafnia_less_silica_eV": -1.453, "slab_gap_eV": 4.386, "highest_filled_state_shares": {"O": 0.96, "Si": 0.0, "Hf": 0.04, "Tm": 0.0, "Zr": 0.0}, "lowest_empty_state_shares": {"O": 0.34, "Si": 0.01, "Hf": 0.13, "Tm": 0.02, "Zr": 0.5}, "threshold_shift_V": -0.371, "largest_force_left_eV_per_angstrom": 0.79, "dopants": {"Tm": {"effective_coordination_number": 5.04, "oxygen_bond_angstrom": 2.194, "share_of_its_oxygens_on_Si": 0.5, "share_of_its_oxygens_on_Hf": 0.4}, "Zr": {"effective_coordination_number": 5.1, "oxygen_bond_angstrom": 2.089, "share_of_its_oxygens_on_Si": 0.17, "share_of_its_oxygens_on_Hf": 0.61}}, "Si_O_Si_bridges": 45, "oxygens_on_one_Si": 7, "O_O_bonds": 0}, "structure_from_the_learned_potentials": {"cell_angstrom": [10.5, 10.5, 29.0], "elements": "O Si O O O O O O Si Si O O O Si O O O Si O O Si O O O Si Si O Si Si Si Si O O O O O O Si Si O Si O Si O O O O O Si Si O O O Si O O O Si O O Si O Si O O Si Si O O O O O Hf O O O Hf O O O O O O O O O Hf O Hf O O O O O O O Hf O O O O O Hf O Hf O O O Hf O Hf Hf Hf O O O Hf O Hf Hf O O O Hf Hf O Hf O Hf O O Hf O O O Hf O Hf Hf Hf O Hf O O Tm O Zr O Tm Tm O O O O O O O O O O Zr Zr O Zr Tm O", "tags": "1100001100011111010100011011000110001000100101011100010010010101011010002121112222112222121221221112211112122222121211112112212221221111121221111111111111111111111111", "positions_angstrom": [[0.311, 2.701, 9.926], [0.695, 1.262, 9.268], [7.84, 9.416, 5.67], [8.157, 5.403, 7.459], [1.144, 0.239, 5.916], [3.814, 4.537, 5.657], [4.907, 9.591, 10.409], [6.685, 0.873, 9.748], [5.002, 1.686, 6.192], [2.759, 5.348, 6.62], [5.724, 2.92, 5.446], [4.604, 2.152, 12.547], [4.654, 9.746, 13.241], [1.446, 0.392, 12.174], [9.015, 6.835, 11.675], [3.583, 5.597, 16.238], [7.448, 3.324, 8.967], [9.388, 5.208, 11.454], [1.737, 1.59, 8.039], [0.424, 9.826, 13.029], [8.158, 5.497, 5.831], [0.932, 2.723, 5.718], [3.029, 6.828, 6.038], [9.132, 5.014, 9.865], [8.581, 8.306, 11.062], [9.995, 9.21, 8.722], [9.905, 8.611, 10.189], [1.013, 3.154, 11.323], [6.322, 9.556, 6.236], [4.019, 7.942, 6.654], [8.679, 4.283, 8.509], [5.262, 5.834, 10.03], [0.44, 4.646, 11.689], [1.177, 5.092, 6.518], [6.14, 9.698, 7.854], [0.122, 8.522, 5.674], [2.388, 0.763, 13.641], [4.744, 5.787, 8.516], [5.435, 4.437, 5.901], [9.903, 0.354, 8.772], [5.105, 6.218, 11.625], [5.652, 0.36, 5.575], [0.051, 3.935, 6.296], [4.363, 4.816, 12.222], [9.838, 3.474, 7.691], [5.114, 3.043, 10.142], [8.956, 8.503, 7.71], [2.572, 9.522, 11.949], [9.397, 9.495, 13.608], [6.181, 2.305, 9.131], [4.578, 7.365, 8.09], [5.369, 8.294, 5.822], [9.338, 4.465, 5.342], [4.161, 9.146, 11.788], [8.583, 6.984, 5.431], [2.973, 9.179, 6.563], [1.372, 0.44, 10.496], [1.333, 9.26, 6.52], [5.412, 1.902, 7.737], [2.632, 3.282, 11.136], [9.041, 8.372, 6.088], [6.424, 6.59, 12.393], [1.845, 1.586, 6.419], [7.319, 8.691, 10.085], [5.596, 4.886, 7.463], [4.217, 3.291, 11.48], [6.263, 9.812, 9.5], [3.397, 1.702, 6.009], [8.423, 9.31, 12.322], [3.217, 5.222, 8.202], [0.969, 8.95, 8.077], [6.674, 5.241, 5.202], [6.464, 7.718, 23.372], [9.023, 0.079, 14.702], [10.42, 5.979, 23.745], [9.369, 2.395, 20.043], [7.924, 9.38, 18.631], [6.577, 5.962, 20.007], [2.362, 9.475, 23.792], [5.166, 9.467, 23.741], [2.68, 4.22, 21.968], [10.461, 4.231, 21.782], [1.144, 6.942, 17.539], [4.061, 4.054, 18.173], [2.362, 5.97, 23.786], [7.936, 0.721, 21.981], [6.462, 0.718, 23.368], [7.608, 9.472, 23.798], [0.128, 4.192, 19.71], [10.467, 0.722, 21.785], [9.364, 8.03, 14.358], [10.412, 2.482, 23.736], [2.686, 0.72, 21.977], [9.296, 6.045, 20.138], [5.217, 7.712, 21.783], [7.939, 7.725, 21.987], [2.719, 9.71, 17.619], [1.412, 4.072, 17.928], [6.531, 2.482, 19.557], [5.21, 4.217, 21.776], [2.356, 2.474, 23.787], [4.067, 2.464, 20.169], [5.379, 0.653, 19.676], [9.242, 7.755, 18.106], [0.25, 7.432, 15.784], [10.469, 7.736, 21.792], [3.98, 3.144, 15.017], [7.933, 4.226, 21.975], [3.8, 5.969, 22.259], [7.603, 2.472, 23.787], [9.051, 5.975, 22.271], [1.212, 4.224, 23.365], [2.828, 5.94, 18.163], [5.215, 0.714, 21.78], [9.348, 9.488, 20.139], [5.165, 5.963, 23.737], [5.218, 7.797, 19.651], [1.262, 9.383, 19.167], [0.238, 7.641, 19.543], [7.932, 6.06, 18.56], [5.161, 2.47, 23.734], [1.739, 7.031, 14.564], [3.667, 7.887, 18.11], [1.218, 7.725, 23.375], [1.213, 0.724, 23.37], [4.051, 5.991, 19.946], [3.802, 9.471, 22.264], [7.608, 5.968, 23.796], [9.046, 2.475, 22.262], [6.573, 9.43, 20.086], [10.418, 9.483, 23.756], [3.797, 2.471, 22.257], [1.387, 1.077, 17.764], [6.408, 5.366, 15.132], [4.087, 9.488, 20.14], [5.465, 4.222, 19.691], [6.298, 2.428, 16.329], [6.458, 4.219, 23.364], [0.088, 0.741, 19.598], [9.055, 9.475, 22.276], [2.687, 7.723, 21.98], [2.743, 2.468, 18.57], [1.361, 2.446, 19.981], [1.355, 5.924, 19.792], [2.773, 5.004, 14.397], [3.896, 0.778, 18.228], [5.331, 4.251, 16.214], [1.168, 3.94, 14.98], [2.536, 9.099, 14.22], [10.346, 0.728, 16.138], [4.075, 7.488, 11.831], [0.74, 1.939, 12.365], [9.248, 4.429, 18.232], [3.587, 10.187, 15.775], [9.467, 5.827, 15.746], [9.27, 0.437, 17.978], [8.549, 4.574, 12.648], [6.669, 4.506, 17.909], [9.257, 2.56, 16.36], [1.107, 9.342, 16.069], [7.608, 2.304, 17.739], [4.184, 1.232, 14.277], [6.69, 7.742, 18.152], [10.382, 4.184, 16.396], [7.867, 6.134, 13.844], [6.727, 0.435, 18.069]]}, "structure_after_r2SCAN": {"cell_angstrom": [10.5, 10.5, 29.0], "elements": "O Si O O O O O O Si Si O O O Si O O O Si O O Si O O O Si Si O Si Si Si Si O O O O O O Si Si O Si O Si O O O O O Si Si O O O Si O O O Si O O Si O Si O O Si Si O O O O O Hf O O O Hf O O O O O O O O O Hf O Hf O O O O O O O Hf O O O O O Hf O Hf O O O Hf O Hf Hf Hf O O O Hf O Hf Hf O O O Hf Hf O Hf O Hf O O Hf O O O Hf O Hf Hf Hf O Hf O O Tm O Zr O Tm Tm O O O O O O O O O O Zr Zr O Zr Tm O", "tags": "1100001100011111010100011011000110001000100101011100010010010101011010002121112222112222121221221112211112122222121211112112212221221111121221111111111111111111111111", "positions_angstrom": [[0.385, 2.677, 9.973], [0.714, 1.245, 9.27], [7.84, 9.416, 5.67], [8.157, 5.403, 7.459], [1.144, 0.239, 5.916], [3.814, 4.537, 5.657], [4.865, 9.532, 10.216], [6.721, 0.844, 9.743], [5.002, 1.686, 6.192], [2.759, 5.348, 6.62], [5.724, 2.92, 5.446], [4.734, 2.209, 12.707], [4.766, 9.714, 12.971], [1.492, 0.27, 12.14], [9.092, 6.794, 11.615], [3.828, 5.388, 15.602], [7.448, 3.324, 8.967], [9.503, 5.179, 11.387], [1.737, 1.59, 8.039], [0.312, 9.802, 12.881], [8.158, 5.497, 5.831], [0.932, 2.723, 5.718], [3.029, 6.828, 6.038], [9.217, 5.02, 9.813], [8.535, 8.234, 11.008], [9.995, 9.21, 8.722], [9.874, 8.622, 10.187], [1.061, 3.083, 11.4], [6.322, 9.556, 6.236], [4.019, 7.942, 6.654], [8.679, 4.283, 8.509], [5.324, 5.777, 9.987], [0.549, 4.629, 11.643], [1.177, 5.092, 6.518], [6.14, 9.698, 7.854], [0.122, 8.522, 5.674], [2.356, 0.49, 13.669], [4.744, 5.787, 8.516], [5.435, 4.437, 5.901], [9.903, 0.354, 8.772], [5.198, 6.212, 11.546], [5.652, 0.36, 5.575], [0.051, 3.935, 6.296], [4.477, 4.809, 12.163], [9.838, 3.474, 7.691], [5.123, 2.954, 10.162], [8.956, 8.503, 7.71], [2.584, 9.395, 11.811], [9.315, 9.423, 13.495], [6.203, 2.273, 9.122], [4.578, 7.365, 8.09], [5.369, 8.294, 5.822], [9.338, 4.465, 5.342], [4.181, 9.094, 11.6], [8.583, 6.984, 5.431], [2.973, 9.179, 6.563], [1.44, 0.418, 10.464], [1.333, 9.26, 6.52], [5.412, 1.902, 7.737], [2.697, 3.239, 11.353], [9.041, 8.372, 6.088], [6.538, 6.696, 12.174], [1.845, 1.586, 6.419], [7.303, 8.627, 10.006], [5.596, 4.886, 7.463], [4.318, 3.224, 11.534], [6.29, 9.79, 9.458], [3.397, 1.702, 6.009], [8.293, 9.24, 12.255], [3.217, 5.222, 8.202], [0.969, 8.95, 8.077], [6.674, 5.241, 5.202], [6.922, 7.492, 22.601], [9.064, -0.008, 14.64], [10.878, 5.754, 22.974], [9.868, 2.2, 19.407], [8.381, 9.186, 17.825], [7.013, 5.668, 19.076], [2.82, 9.25, 23.021], [5.625, 9.241, 22.97], [3.138, 3.994, 21.197], [10.919, 4.005, 21.011], [1.574, 6.803, 17.002], [4.483, 3.934, 17.543], [2.82, 5.744, 23.015], [8.394, 0.495, 21.21], [6.92, 0.493, 22.597], [8.066, 9.246, 23.027], [0.601, 3.916, 18.988], [10.925, 0.496, 21.014], [9.33, 7.939, 14.192], [10.87, 2.257, 22.965], [3.144, 0.495, 21.206], [9.699, 5.905, 19.315], [5.675, 7.486, 21.012], [8.397, 7.499, 21.216], [3.332, 9.435, 17.415], [1.772, 3.905, 17.165], [7.047, 2.154, 18.619], [5.668, 3.991, 21.004], [2.814, 2.249, 23.016], [4.562, 2.263, 19.39], [5.859, 0.461, 18.9], [9.721, 7.621, 17.317], [0.353, 7.377, 15.472], [10.927, 7.511, 21.021], [3.717, 2.557, 15.339], [8.391, 4.001, 21.204], [4.258, 5.744, 21.488], [8.061, 2.246, 23.016], [9.509, 5.749, 21.5], [1.67, 3.998, 22.594], [3.224, 5.716, 17.569], [5.674, 0.488, 21.009], [9.761, 9.258, 19.373], [5.623, 5.737, 22.966], [5.778, 7.468, 18.856], [1.7, 9.185, 18.621], [0.657, 7.402, 18.861], [8.445, 5.774, 17.623], [5.619, 2.244, 22.963], [1.752, 6.809, 14.145], [4.202, 7.542, 17.448], [1.676, 7.499, 22.604], [1.671, 0.498, 22.599], [4.52, 5.758, 19.297], [4.26, 9.245, 21.493], [8.066, 5.742, 23.025], [9.504, 2.25, 21.491], [7.003, 9.2, 19.282], [10.876, 9.257, 22.985], [4.255, 2.245, 21.486], [1.792, 0.83, 17.039], [6.3, 5.045, 14.383], [4.476, 9.292, 19.209], [5.969, 3.911, 18.932], [6.364, 1.947, 15.332], [6.916, 3.994, 22.592], [0.474, 0.549, 18.804], [9.513, 9.25, 21.505], [3.145, 7.497, 21.209], [3.148, 2.289, 17.685], [1.859, 2.233, 19.178], [1.804, 5.678, 19.174], [2.857, 5.014, 13.811], [4.382, 0.67, 17.51], [5.466, 3.901, 15.631], [1.295, 3.837, 14.267], [2.784, 8.782, 13.984], [11.088, 0.698, 15.086], [4.1, 7.422, 11.769], [0.74, 1.822, 12.392], [9.644, 4.087, 17.628], [3.931, 9.732, 15.48], [9.378, 5.67, 15.558], [9.582, 0.367, 17.304], [8.631, 4.494, 12.521], [7.082, 4.097, 16.984], [9.609, 2.371, 15.567], [1.206, 9.145, 15.49], [7.913, 1.818, 16.668], [4.497, 0.994, 14.357], [7.189, 7.488, 17.334], [10.597, 4.02, 15.742], [7.935, 6.097, 13.651], [7.011, 0.062, 17.151]]}, "notes_on_the_results": {"known_limit": "Where our DFT code holds a lanthanide's 4f shell in the core, it uses pslibrary's PAW files with an added f projector. That projector was set by agreement with VASP, so a repeat in VASP isn't wholly independent. "}, "run_times": ["melt and quench of 2 cells with the learned potential PET-MAD, 64 runs (166 atoms): 2,627 to 6,850 s each on 4 vCPUs (AMD EPYC, Intel Xeon).", "r²SCAN relaxation in our DFT code, 128 runs (166 atoms): 137 to 1,995 s each on 16 vCPUs (AMD EPYC, Intel Xeon).", "HSE06 single point in our DFT code, 4 runs (166 atoms): 693 to 1,357 s each on 16 vCPUs (AMD EPYC, Intel Xeon)."]}